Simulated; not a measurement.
{"material": "amorphous In₀.₈Ti₀.₂O₁.₆ on GaN", "family": "amorphous insulators on GaN and silicon carbide", "design": {"channel": "GaN", "host": "In", "guest": "Ti", "share": 0.2, "nitrogen": 0}, "what": "one periodic stack of amorphous In₀.₈Ti₀.₂O₁.₆ and GaN(0001), with two interfaces", "formula": "Ga120In36Ti9H18N120O81", "method": "Quenched from the melt with the learned potential PET-MAD, and partly relaxed in r²SCAN with the channel's inner planes held. The barriers use this stack's line-up, HSE06 edges for the channel, and dielectric-dependent PBE0 edges for the vibrating glass. The channel is two mirrored halves, whose backs are capped with hydrogen and face each other across a gap.", "check_against_measurements": {"summary": "Barriers for holes were compared with 18 photoemission values from three groups, mostly of simple oxides on GaN. A change of insulator within one group's values was 0.63 eV off, against 1.03 eV for predicting no change, but among the metal oxides alone it was hardly better than predicting no change. Barriers for electrons failed the same check (1.6 eV off, no better than no change), and oxynitrides, the interface's own dipole and the other properties are unchecked.", "properties": {"barrier for holes": {"bar": "missed, with an error in a change of 0.63 eV, where 0.5 was allowed and predicting no change gives 1.03", "least_change_taken_as_resolved": "0.65 eV"}}, "failed": {"barrier for electrons": "an error in a change of 1.63 eV, against a bar of 0.50 and 1.60 for predicting no change"}}, "known_limit": "Against 12 measured cases on GaN and SiC, ten of this method's conduction edges were within about 0.8 eV, as often high as low. MgO's was about 3 eV too low, and that of an oxide of Al and Ti 1.5 eV too high. So a change in the barrier for electrons between insulators was no better than predicting none.", "caveats": ["By our own rule, a cell is partly crystallised if its cations' strongest Bragg peak is over half a perfect crystal's. Glassy ones have 0.15 to 0.4 of it, and some lie between.", "The hybrid's gaps of these glasses can miss those of real films by about 2 eV either way. Silica's is 9.9 eV against a measured 8.9 (Afanas'ev and Stesmans, 2000), and MgO's barriers on GaN are 2.3 eV for holes and 0.1 for electrons, against a measured 1.2 and 2.8 (Supardan and colleagues, 2019)."], "quench_ps": 14.1, "partly_crystallised": false, "strongest_bragg_peak_of_the_cations": 0.199, "barriers_ev": {"electrons": -1.039, "holes": 1.055}, "r2scan_gap_at_one_k_point_ev": 1.774, "largest_force_left_ev_angstrom": 0.114, "structure_from_learned_potential": {"lattice_angstrom": [[9.567, 5.524, 0.0], [-9.567, 5.524, 0.0], [0.0, 0.0, 47.068]], "sites_fractional": [["Ga", 0.9985, 0.4972, 0.5963], ["Ga", 0.1605, 0.8317, 0.5963], ["Ga", 0.9961, 0.002, 0.5968], ["Ga", 0.1707, 0.3325, 0.597], ["Ga", 0.3296, 0.6664, 0.5966], ["Ga", 0.3289, 0.164, 0.596], ["Ga", 0.4984, 0.4999, 0.5958], ["Ga", 0.6646, 0.8312, 0.5929], ["Ga", 0.5002, 0.0014, 0.5957], ["Ga", 0.6635, 0.3355, 0.5955], ["Ga", 0.831, 0.667, 0.599], ["Ga", 0.8316, 0.1673, 0.594], ["N", 0.1636, 0.6668, 0.5829], ["N", 0.3296, 0.9967, 0.5827], ["N", 0.1634, 0.1646, 0.5821], ["N", 0.3318, 0.5015, 0.5826], ["N", 0.4956, 0.8322, 0.5821], ["N", 0.4948, 0.3311, 0.5823], ["N", 0.6675, 0.6641, 0.5818], ["N", 0.8312, 0.0011, 0.5814], ["N", 0.6658, 0.1696, 0.5819], ["N", 0.8336, 0.5022, 0.5833], ["N", 0.9954, 0.8334, 0.5835], ["N", 0.0023, 0.3326, 0.5827], ["Ga", 0.1665, 0.6669, 0.5414], ["Ga", 0.3326, 0.9995, 0.5413], ["Ga", 0.1661, 0.1665, 0.5411], ["Ga", 0.333, 0.5001, 0.5413], ["Ga", 0.4988, 0.833, 0.5409], ["Ga", 0.4991, 0.3329, 0.541], ["Ga", 0.6674, 0.6656, 0.5409], ["Ga", 0.8338, 0.0004, 0.5405], ["Ga", 0.6663, 0.1671, 0.5407], ["Ga", 0.8337, 0.5011, 0.5417], ["Ga", 0.9988, 0.833, 0.5417], ["Ga", 0.0011, 0.3337, 0.5412], ["N", 0.0, 0.5, 0.5273], ["N", 0.1667, 0.8333, 0.5273], ["N", 0.0, 0.0, 0.5273], ["N", 0.1667, 0.3333, 0.5273], ["N", 0.3333, 0.6667, 0.5273], ["N", 0.3333, 0.1667, 0.5273], ["N", 0.5, 0.5, 0.5273], ["N", 0.6667, 0.8333, 0.5273], ["N", 0.5, 0.0, 0.5273], ["N", 0.6667, 0.3333, 0.5273], ["N", 0.8333, 0.6667, 0.5273], ["N", 0.8333, 0.1667, 0.5273], ["Ga", 0.0, 0.5, 0.4857], ["Ga", 0.1667, 0.8333, 0.4857], ["Ga", 0.0, 0.0, 0.4857], ["Ga", 0.1667, 0.3333, 0.4857], ["Ga", 0.3333, 0.6667, 0.4857], ["Ga", 0.3333, 0.1667, 0.4857], ["Ga", 0.5, 0.5, 0.4857], ["Ga", 0.6667, 0.8333, 0.4857], ["Ga", 0.5, 0.0, 0.4857], ["Ga", 0.6667, 0.3333, 0.4857], ["Ga", 0.8333, 0.6667, 0.4857], ["Ga", 0.8333, 0.1667, 0.4857], ["N", 0.1667, 0.6667, 0.4721], ["N", 0.3333, 1.0, 0.4721], ["N", 0.1667, 0.1667, 0.4721], ["N", 0.3333, 0.5, 0.4721], ["N", 0.5, 0.8333, 0.4721], ["N", 0.5, 0.3333, 0.4721], ["N", 0.6667, 0.6667, 0.4721], ["N", 0.8333, 1.0, 0.4721], ["N", 0.6667, 0.1667, 0.4721], ["N", 0.8333, 0.5, 0.4721], ["N", 0.0, 0.8333, 0.4721], ["N", 1.0, 0.3333, 0.4721], ["Ga", 0.1667, 0.6667, 0.4306], ["Ga", 0.3333, 1.0, 0.4306], ["Ga", 0.1667, 0.1667, 0.4306], ["Ga", 0.3333, 0.5, 0.4306], ["Ga", 0.5, 0.8333, 0.4306], ["Ga", 0.5, 0.3333, 0.4306], ["Ga", 0.6667, 0.6667, 0.4306], ["Ga", 0.8333, 1.0, 0.4306], ["Ga", 0.6667, 0.1667, 0.4306], ["Ga", 0.8333, 0.5, 0.4306], ["Ga", 0.0, 0.8333, 0.4306], ["Ga", 1.0, 0.3333, 0.4306], ["N", 0.0, 0.5, 0.417], ["N", 0.1667, 0.8333, 0.417], ["N", 0.0, 0.0, 0.417], ["N", 0.1667, 0.3333, 0.417], ["N", 0.3333, 0.6667, 0.417], ["N", 0.3333, 0.1667, 0.417], ["N", 0.5, 0.5, 0.417], ["N", 0.6667, 0.8333, 0.417], ["N", 0.5, 0.0, 0.417], ["N", 0.6667, 0.3333, 0.417], ["N", 0.8333, 0.6667, 0.417], ["N", 0.8333, 0.1667, 0.417], ["Ga", 0.0, 0.5, 0.3754], ["Ga", 0.1667, 0.8333, 0.3754], ["Ga", 0.0, 0.0, 0.3754], ["Ga", 0.1667, 0.3333, 0.3754], ["Ga", 0.3333, 0.6667, 0.3754], ["Ga", 0.3333, 0.1667, 0.3754], ["Ga", 0.5, 0.5, 0.3754], ["Ga", 0.6667, 0.8333, 0.3754], ["Ga", 0.5, 0.0, 0.3754], ["Ga", 0.6667, 0.3333, 0.3754], ["Ga", 0.8333, 0.6667, 0.3754], ["Ga", 0.8333, 0.1667, 0.3754], ["N", 0.1667, 0.6667, 0.3618], ["N", 0.3333, 1.0, 0.3618], ["N", 0.1667, 0.1667, 0.3618], ["N", 0.3333, 0.5, 0.3618], ["N", 0.5, 0.8333, 0.3618], ["N", 0.5, 0.3333, 0.3618], ["N", 0.6667, 0.6667, 0.3618], ["N", 0.8333, 1.0, 0.3618], ["N", 0.6667, 0.1667, 0.3618], ["N", 0.8333, 0.5, 0.3618], ["N", 0.0, 0.8333, 0.3618], ["N", 1.0, 0.3333, 0.3618], ["H", 0.3333, 1.0, 0.3401], ["H", 0.1667, 0.1667, 0.3401], ["H", 0.3333, 0.5, 0.3401], ["H", 0.5, 0.8333, 0.3401], ["H", 0.6667, 0.6667, 0.3401], ["H", 0.6667, 0.1667, 0.3401], ["H", 0.8333, 0.5, 0.3401], ["H", 0.0, 0.8333, 0.3401], ["H", 1.0, 0.3333, 0.3401], ["Ga", 0.004, 0.5034, 0.9995], ["Ga", 0.1674, 0.838, 0.0017], ["Ga", 0.0029, 0.0031, 0.9993], ["Ga", 0.1681, 0.3349, 0.0017], ["Ga", 0.3372, 0.6654, 0.9996], ["Ga", 0.336, 0.1695, 0.0009], ["Ga", 0.5042, 0.5032, 0.0017], ["Ga", 0.6724, 0.8367, 0.0], ["Ga", 0.4988, 0.001, 0.9998], ["Ga", 0.6689, 0.3346, 0.9984], ["Ga", 0.8362, 0.6692, 0.9994], ["Ga", 0.8355, 0.1721, 0.999], ["N", 0.1699, 0.6691, 0.0128], ["N", 0.3353, 0.0017, 0.0148], ["N", 0.1687, 0.1678, 0.0141], ["N", 0.3358, 0.5006, 0.0148], ["N", 0.5031, 0.8357, 0.0131], ["N", 0.505, 0.3351, 0.0138], ["N", 0.672, 0.6708, 0.0141], ["N", 0.8363, 0.0065, 0.0133], ["N", 0.6667, 0.1677, 0.0126], ["N", 0.8359, 0.5019, 0.0129], ["N", 0.9992, 0.8353, 0.0141], ["N", 0.0005, 0.3371, 0.014], ["Ga", 0.1672, 0.6666, 0.0547], ["Ga", 0.334, 0.0003, 0.0555], ["Ga", 0.1667, 0.1662, 0.0552], ["Ga", 0.3337, 0.5002, 0.0555], ["Ga", 0.5005, 0.8336, 0.0546], ["Ga", 0.5011, 0.3333, 0.055], ["Ga", 0.6679, 0.6676, 0.0552], ["Ga", 0.8339, 0.0012, 0.0546], ["Ga", 0.6668, 0.167, 0.0544], ["Ga", 0.8335, 0.5002, 0.0545], ["Ga", 0.9993, 0.8336, 0.0551], ["Ga", 0.9997, 0.3337, 0.0551], ["N", 0.0, 0.5, 0.0688], ["N", 0.1667, 0.8333, 0.0688], ["N", 0.0, 0.0, 0.0688], ["N", 0.1667, 0.3333, 0.0688], ["N", 0.3333, 0.6667, 0.0688], ["N", 0.3333, 0.1667, 0.0688], ["N", 0.5, 0.5, 0.0688], ["N", 0.6667, 0.8333, 0.0688], ["N", 0.5, 0.0, 0.0688], ["N", 0.6667, 0.3333, 0.0688], ["N", 0.8333, 0.6667, 0.0688], ["N", 0.8333, 0.1667, 0.0688], ["Ga", 0.0, 0.5, 0.1104], ["Ga", 0.1667, 0.8333, 0.1104], ["Ga", 0.0, 0.0, 0.1104], ["Ga", 0.1667, 0.3333, 0.1104], ["Ga", 0.3333, 0.6667, 0.1104], ["Ga", 0.3333, 0.1667, 0.1104], ["Ga", 0.5, 0.5, 0.1104], ["Ga", 0.6667, 0.8333, 0.1104], ["Ga", 0.5, 0.0, 0.1104], ["Ga", 0.6667, 0.3333, 0.1104], ["Ga", 0.8333, 0.6667, 0.1104], ["Ga", 0.8333, 0.1667, 0.1104], ["N", 0.1667, 0.6667, 0.124], ["N", 0.3333, 1.0, 0.124], ["N", 0.1667, 0.1667, 0.124], ["N", 0.3333, 0.5, 0.124], ["N", 0.5, 0.8333, 0.124], ["N", 0.5, 0.3333, 0.124], ["N", 0.6667, 0.6667, 0.124], ["N", 0.8333, 1.0, 0.124], ["N", 0.6667, 0.1667, 0.124], ["N", 0.8333, 0.5, 0.124], ["N", 0.0, 0.8333, 0.124], ["N", 1.0, 0.3333, 0.124], ["Ga", 0.1667, 0.6667, 0.1655], ["Ga", 0.3333, 1.0, 0.1655], ["Ga", 0.1667, 0.1667, 0.1655], ["Ga", 0.3333, 0.5, 0.1655], ["Ga", 0.5, 0.8333, 0.1655], ["Ga", 0.5, 0.3333, 0.1655], ["Ga", 0.6667, 0.6667, 0.1655], ["Ga", 0.8333, 1.0, 0.1655], ["Ga", 0.6667, 0.1667, 0.1655], ["Ga", 0.8333, 0.5, 0.1655], ["Ga", 0.0, 0.8333, 0.1655], ["Ga", 1.0, 0.3333, 0.1655], ["N", 0.0, 0.5, 0.1791], ["N", 0.1667, 0.8333, 0.1791], ["N", 0.0, 0.0, 0.1791], ["N", 0.1667, 0.3333, 0.1791], ["N", 0.3333, 0.6667, 0.1791], ["N", 0.3333, 0.1667, 0.1791], ["N", 0.5, 0.5, 0.1791], ["N", 0.6667, 0.8333, 0.1791], ["N", 0.5, 0.0, 0.1791], ["N", 0.6667, 0.3333, 0.1791], ["N", 0.8333, 0.6667, 0.1791], ["N", 0.8333, 0.1667, 0.1791], ["Ga", 0.0, 0.5, 0.2207], ["Ga", 0.1667, 0.8333, 0.2207], ["Ga", 0.0, 0.0, 0.2207], ["Ga", 0.1667, 0.3333, 0.2207], ["Ga", 0.3333, 0.6667, 0.2207], ["Ga", 0.3333, 0.1667, 0.2207], ["Ga", 0.5, 0.5, 0.2207], ["Ga", 0.6667, 0.8333, 0.2207], ["Ga", 0.5, 0.0, 0.2207], ["Ga", 0.6667, 0.3333, 0.2207], ["Ga", 0.8333, 0.6667, 0.2207], ["Ga", 0.8333, 0.1667, 0.2207], ["N", 0.1667, 0.6667, 0.2343], ["N", 0.3333, 1.0, 0.2343], ["N", 0.1667, 0.1667, 0.2343], ["N", 0.3333, 0.5, 0.2343], ["N", 0.5, 0.8333, 0.2343], ["N", 0.5, 0.3333, 0.2343], ["N", 0.6667, 0.6667, 0.2343], ["N", 0.8333, 1.0, 0.2343], ["N", 0.6667, 0.1667, 0.2343], ["N", 0.8333, 0.5, 0.2343], ["N", 0.0, 0.8333, 0.2343], ["N", 1.0, 0.3333, 0.2343], ["H", 0.3333, 1.0, 0.256], ["H", 0.1667, 0.1667, 0.256], ["H", 0.3333, 0.5, 0.256], ["H", 0.5, 0.8333, 0.256], ["H", 0.6667, 0.6667, 0.256], ["H", 0.6667, 0.1667, 0.256], ["H", 0.8333, 0.5, 0.256], ["H", 0.0, 0.8333, 0.256], ["H", 1.0, 0.3333, 0.256], ["O", 0.0285, 0.8173, 0.7546], ["In", 0.0014, 0.1733, 0.9373], ["Ti", 0.2362, 0.2121, 0.6647], ["O", 0.4994, 0.0997, 0.6871], ["In", 0.9316, 0.9653, 0.8725], ["O", 0.0011, 0.5129, 0.9586], ["O", 0.3163, 0.9918, 0.733], ["O", 0.0673, 0.5373, 0.7911], ["O", 0.7162, 0.3902, 0.6926], ["O", 0.9729, 0.7532, 0.7031], ["O", 0.1368, 0.0852, 0.86], ["O", 0.1749, 0.285, 0.9102], ["O", 0.6811, 0.8425, 0.9609], ["In", 0.9048, 0.1189, 0.812], ["In", 0.5132, 0.5792, 0.8786], ["Ti", 0.6536, 0.8708, 0.7709], ["In", 0.6539, 0.5002, 0.6607], ["O", 0.8841, 0.7964, 0.847], ["In", 0.1605, 0.4194, 0.8811], ["Ti", 0.8843, 0.3817, 0.7112], ["O", 0.1177, 0.7884, 0.8253], ["In", 0.6531, 0.4924, 0.9352], ["O", 0.0358, 0.3568, 0.8441], ["O", 0.5119, 0.5026, 0.9633], ["O", 0.2806, 0.8184, 0.6874], ["O", 0.8695, 0.934, 0.6906], ["O", 0.8281, 0.49, 0.9125], ["In", 0.8378, 0.8332, 0.9348], ["O", 0.8706, 0.4978, 0.7425], ["O", 0.6305, 0.1559, 0.7398], ["In", 0.5962, 0.9582, 0.8573], ["In", 0.2516, 0.2545, 0.8286], ["In", 0.3302, 0.9869, 0.6578], ["O", 0.3936, 0.3005, 0.6835], ["O", 0.324, 0.6683, 0.6365], ["O", 0.8418, 0.6691, 0.9596], ["O", 0.1605, 0.3362, 0.9634], ["O", 0.8233, 0.0666, 0.8526], ["O", 0.1704, 0.0157, 0.6825], ["In", 0.521, 0.2579, 0.7136], ["In", 0.1009, 0.391, 0.7708], ["In", 0.6778, 0.7953, 0.7125], ["O", 0.322, 0.4032, 0.8606], ["O", 0.5818, 0.7585, 0.8511], ["O", 0.0325, 0.4952, 0.6908], ["In", 0.084, 0.5876, 0.8341], ["Ti", 0.1458, 0.9403, 0.7222], ["In", 0.5018, 0.5037, 0.7661], ["O", 0.2859, 0.4099, 0.7576], ["O", 0.4755, 0.9856, 0.96], ["O", 0.8522, 0.2134, 0.9598], ["O", 0.1194, 0.0814, 0.737], ["Ti", 0.3301, 0.7611, 0.89], ["O", 0.6433, 0.1746, 0.8514], ["O", 0.5973, 0.624, 0.6855], ["O", 0.8286, 0.1712, 0.6341], ["In", 0.6987, 0.7073, 0.8223], ["Ti", 0.3221, 0.0032, 0.9433], ["O", 0.3554, 0.6522, 0.9613], ["O", 0.9763, 0.7935, 0.904], ["In", 0.9605, 0.1188, 0.7191], ["O", 0.5028, 0.5104, 0.6342], ["O", 0.6155, 0.9889, 0.792], ["O", 0.834, 0.9121, 0.7985], ["O", 0.7917, 0.9714, 0.7443], ["In", 0.3117, 0.2238, 0.8908], ["O", 0.2521, 0.7917, 0.9196], ["In", 0.7863, 0.9897, 0.6566], ["In", 0.0041, 0.854, 0.799], ["In", 0.8448, 0.2901, 0.8645], ["In", 0.0353, 0.6974, 0.9345], ["O", 0.589, 0.8805, 0.6835], ["O", 0.9732, 0.0007, 0.6357], ["O", 0.5089, 0.0235, 0.6343], ["O", 0.828, 0.2155, 0.6875], ["O", 0.3141, 0.0554, 0.9083], ["O", 0.1833, 0.3196, 0.6361], ["In", 0.9771, 0.8491, 0.6619], ["In", 0.0173, 0.3239, 0.6584], ["O", 0.1442, 0.8219, 0.6368], ["Ti", 0.8798, 0.6707, 0.7365], ["O", 0.6387, 0.5249, 0.8507], ["O", 0.3464, 0.1529, 0.9626], ["O", 0.695, 0.6634, 0.9061], ["O", 0.7077, 0.6542, 0.7395], ["In", 0.8576, 0.48, 0.7892], ["O", 0.8242, 0.6459, 0.7931], ["O", 0.8355, 0.6661, 0.6391], ["O", 0.9304, 0.3161, 0.9064], ["O", 0.9912, 0.0048, 0.9608], ["O", 0.6954, 0.3463, 0.9586], ["O", 0.3727, 0.8814, 0.8578], ["O", 0.3003, 0.1385, 0.6346], ["O", 0.5248, 0.8787, 0.8999], ["In", 0.2596, 0.9775, 0.843], ["O", 0.9734, 0.308, 0.7345], ["O", 0.521, 0.8119, 0.7416], ["O", 0.106, 0.2333, 0.7965], ["O", 0.6579, 0.3064, 0.7937], ["O", 0.0938, 0.2266, 0.6854], ["O", 0.6605, 0.3469, 0.6344], ["O", 0.861, 0.2466, 0.786], ["In", 0.4972, 0.6805, 0.6555], ["O", 0.5718, 0.6901, 0.7872], ["In", 0.8367, 0.6247, 0.8759], ["In", 0.2692, 0.2062, 0.7681], ["In", 0.4639, 0.9274, 0.7138], ["Ti", 0.8586, 0.3672, 0.9384], ["O", 0.8661, 0.4851, 0.8459], ["In", 0.51, 0.8308, 0.9418], ["Ti", 0.6752, 0.1645, 0.7761], ["O", 0.166, 0.6105, 0.8735], ["O", 0.3935, 0.1899, 0.8513], ["O", 0.432, 0.3585, 0.8029], ["O", 0.1613, 0.8605, 0.963], ["O", 0.2009, 0.0521, 0.8024], ["O", 0.4685, 0.3161, 0.749], ["In", 0.3366, 0.4646, 0.9394], ["In", 0.6687, 0.198, 0.6586], ["O", 0.3564, 0.5979, 0.9032], ["In", 0.5799, 0.3274, 0.8327], ["In", 0.153, 0.6574, 0.6605], ["O", 0.6638, 0.8251, 0.6313], ["O", 0.8724, 0.0052, 0.91], ["O", 0.0167, 0.4865, 0.6351], ["O", 0.4668, 0.4067, 0.91]]}, "structure_after_r2scan": {"lattice_angstrom": [[9.567, 5.524, 0.0], [-9.567, 5.524, 0.0], [0.0, 0.0, 47.068]], "sites_fractional": [["Ga", 0.9995, 0.4955, 0.596], ["Ga", 0.162, 0.8303, 0.5961], ["Ga", 0.9974, 0.0008, 0.5964], ["Ga", 0.1724, 0.3313, 0.5968], ["Ga", 0.3306, 0.6647, 0.5967], ["Ga", 0.3303, 0.1627, 0.5956], ["Ga", 0.4995, 0.4984, 0.5954], ["Ga", 0.6657, 0.8299, 0.5928], ["Ga", 0.5017, 0.0001, 0.5957], ["Ga", 0.6646, 0.3336, 0.5952], ["Ga", 0.8321, 0.6655, 0.5986], ["Ga", 0.833, 0.1662, 0.5938], ["N", 0.1648, 0.6654, 0.5829], ["N", 0.331, 0.9955, 0.5828], ["N", 0.165, 0.1636, 0.5821], ["N", 0.333, 0.5004, 0.5825], ["N", 0.4965, 0.8311, 0.5821], ["N", 0.4962, 0.3297, 0.5821], ["N", 0.6685, 0.663, 0.5817], ["N", 0.8324, 1.0, 0.5814], ["N", 0.667, 0.168, 0.5818], ["N", 0.8346, 0.5008, 0.5831], ["N", 0.997, 0.8323, 0.5834], ["N", 0.0037, 0.3312, 0.5825], ["Ga", 0.1668, 0.6667, 0.5413], ["Ga", 0.3328, 0.9993, 0.5412], ["Ga", 0.1663, 0.1664, 0.541], ["Ga", 0.3332, 0.5001, 0.5412], ["Ga", 0.4988, 0.8329, 0.5408], ["Ga", 0.4992, 0.3328, 0.5409], ["Ga", 0.6675, 0.6655, 0.5408], ["Ga", 0.8339, 0.0003, 0.5404], ["Ga", 0.6665, 0.167, 0.5406], ["Ga", 0.8338, 0.501, 0.5415], ["Ga", 0.999, 0.8329, 0.5416], ["Ga", 0.0013, 0.3334, 0.5411], ["N", 0.0, 0.5, 0.5273], ["N", 0.1667, 0.8333, 0.5273], ["N", 0.0, 0.0, 0.5273], ["N", 0.1667, 0.3333, 0.5273], ["N", 0.3333, 0.6667, 0.5273], ["N", 0.3333, 0.1667, 0.5273], ["N", 0.5, 0.5, 0.5273], ["N", 0.6667, 0.8333, 0.5273], ["N", 0.5, 0.0, 0.5273], ["N", 0.6667, 0.3333, 0.5273], ["N", 0.8333, 0.6667, 0.5273], ["N", 0.8333, 0.1667, 0.5273], ["Ga", 0.0, 0.5, 0.4857], ["Ga", 0.1667, 0.8333, 0.4857], ["Ga", 0.0, 0.0, 0.4857], ["Ga", 0.1667, 0.3333, 0.4857], ["Ga", 0.3333, 0.6667, 0.4857], ["Ga", 0.3333, 0.1667, 0.4857], ["Ga", 0.5, 0.5, 0.4857], ["Ga", 0.6667, 0.8333, 0.4857], ["Ga", 0.5, 0.0, 0.4857], ["Ga", 0.6667, 0.3333, 0.4857], ["Ga", 0.8333, 0.6667, 0.4857], ["Ga", 0.8333, 0.1667, 0.4857], ["N", 0.1667, 0.6667, 0.4721], ["N", 0.3333, 1.0, 0.4721], ["N", 0.1667, 0.1667, 0.4721], ["N", 0.3333, 0.5, 0.4721], ["N", 0.5, 0.8333, 0.4721], ["N", 0.5, 0.3333, 0.4721], ["N", 0.6667, 0.6667, 0.4721], ["N", 0.8333, 1.0, 0.4721], ["N", 0.6667, 0.1667, 0.4721], ["N", 0.8333, 0.5, 0.4721], ["N", 0.0, 0.8333, 0.4721], ["N", 1.0, 0.3333, 0.4721], ["Ga", 0.1667, 0.6667, 0.4306], ["Ga", 0.3333, 1.0, 0.4306], ["Ga", 0.1667, 0.1667, 0.4306], ["Ga", 0.3333, 0.5, 0.4306], ["Ga", 0.5, 0.8333, 0.4306], ["Ga", 0.5, 0.3333, 0.4306], ["Ga", 0.6667, 0.6667, 0.4306], ["Ga", 0.8333, 1.0, 0.4306], ["Ga", 0.6667, 0.1667, 0.4306], ["Ga", 0.8333, 0.5, 0.4306], ["Ga", 0.0, 0.8333, 0.4306], ["Ga", 1.0, 0.3333, 0.4306], ["N", 0.0, 0.5, 0.417], ["N", 0.1667, 0.8333, 0.417], ["N", 0.0, 0.0, 0.417], ["N", 0.1667, 0.3333, 0.417], ["N", 0.3333, 0.6667, 0.417], ["N", 0.3333, 0.1667, 0.417], ["N", 0.5, 0.5, 0.417], ["N", 0.6667, 0.8333, 0.417], ["N", 0.5, 0.0, 0.417], ["N", 0.6667, 0.3333, 0.417], ["N", 0.8333, 0.6667, 0.417], ["N", 0.8333, 0.1667, 0.417], ["Ga", 0.0, 0.5, 0.3754], ["Ga", 0.1667, 0.8333, 0.3754], ["Ga", 0.0, 0.0, 0.3754], ["Ga", 0.1667, 0.3333, 0.3754], ["Ga", 0.3333, 0.6667, 0.3754], ["Ga", 0.3333, 0.1667, 0.3754], ["Ga", 0.5, 0.5, 0.3754], ["Ga", 0.6667, 0.8333, 0.3754], ["Ga", 0.5, 0.0, 0.3754], ["Ga", 0.6667, 0.3333, 0.3754], ["Ga", 0.8333, 0.6667, 0.3754], ["Ga", 0.8333, 0.1667, 0.3754], ["N", 0.1667, 0.6667, 0.3618], ["N", 0.3333, 1.0, 0.3618], ["N", 0.1667, 0.1667, 0.3618], ["N", 0.3333, 0.5, 0.3618], ["N", 0.5, 0.8333, 0.3618], ["N", 0.5, 0.3333, 0.3618], ["N", 0.6667, 0.6667, 0.3618], ["N", 0.8333, 1.0, 0.3618], ["N", 0.6667, 0.1667, 0.3618], ["N", 0.8333, 0.5, 0.3618], ["N", 0.0, 0.8333, 0.3618], ["N", 1.0, 0.3333, 0.3618], ["H", 0.3333, 1.0, 0.3401], ["H", 0.1667, 0.1667, 0.3401], ["H", 0.3333, 0.5, 0.3401], ["H", 0.5, 0.8333, 0.3401], ["H", 0.6667, 0.6667, 0.3401], ["H", 0.6667, 0.1667, 0.3401], ["H", 0.8333, 0.5, 0.3401], ["H", 0.0, 0.8333, 0.3401], ["H", 1.0, 0.3333, 0.3401], ["Ga", 0.0028, 0.5031, 0.0001], ["Ga", 0.1663, 0.8375, 0.0018], ["Ga", 0.0017, 0.0025, 0.9997], ["Ga", 0.167, 0.3344, 0.0018], ["Ga", 0.3354, 0.6642, 0.9999], ["Ga", 0.3348, 0.1691, 0.0008], ["Ga", 0.5028, 0.5027, 0.0018], ["Ga", 0.6706, 0.8365, 0.0004], ["Ga", 0.4971, 0.0001, 0.0001], ["Ga", 0.6684, 0.3344, 0.9986], ["Ga", 0.8348, 0.6689, 0.9998], ["Ga", 0.8345, 0.1716, 0.9995], ["N", 0.1693, 0.6692, 0.0129], ["N", 0.3341, 0.0017, 0.0147], ["N", 0.1679, 0.1673, 0.0141], ["N", 0.3347, 0.4999, 0.0148], ["N", 0.5012, 0.8349, 0.0132], ["N", 0.504, 0.3344, 0.0136], ["N", 0.6705, 0.6705, 0.0141], ["N", 0.8353, 0.006, 0.0135], ["N", 0.6655, 0.167, 0.0125], ["N", 0.8347, 0.5014, 0.0131], ["N", 0.9985, 0.8349, 0.0142], ["N", 0.9998, 0.3368, 0.0141], ["Ga", 0.1671, 0.6667, 0.0549], ["Ga", 0.3337, 0.0004, 0.0556], ["Ga", 0.1667, 0.1663, 0.0553], ["Ga", 0.3335, 0.5, 0.0556], ["Ga", 0.5002, 0.8336, 0.0548], ["Ga", 0.5009, 0.3332, 0.055], ["Ga", 0.6677, 0.6675, 0.0553], ["Ga", 0.8338, 0.0012, 0.0549], ["Ga", 0.6665, 0.1668, 0.0546], ["Ga", 0.8333, 0.5002, 0.0548], ["Ga", 0.9992, 0.8336, 0.0553], ["Ga", 0.9997, 0.3337, 0.0553], ["N", 0.0, 0.5, 0.0688], ["N", 0.1667, 0.8333, 0.0688], ["N", 0.0, 0.0, 0.0688], ["N", 0.1667, 0.3333, 0.0688], ["N", 0.3333, 0.6667, 0.0688], ["N", 0.3333, 0.1667, 0.0688], ["N", 0.5, 0.5, 0.0688], ["N", 0.6667, 0.8333, 0.0688], ["N", 0.5, 0.0, 0.0688], ["N", 0.6667, 0.3333, 0.0688], ["N", 0.8333, 0.6667, 0.0688], ["N", 0.8333, 0.1667, 0.0688], ["Ga", 0.0, 0.5, 0.1104], ["Ga", 0.1667, 0.8333, 0.1104], ["Ga", 0.0, 0.0, 0.1104], ["Ga", 0.1667, 0.3333, 0.1104], ["Ga", 0.3333, 0.6667, 0.1104], ["Ga", 0.3333, 0.1667, 0.1104], ["Ga", 0.5, 0.5, 0.1104], ["Ga", 0.6667, 0.8333, 0.1104], ["Ga", 0.5, 0.0, 0.1104], ["Ga", 0.6667, 0.3333, 0.1104], ["Ga", 0.8333, 0.6667, 0.1104], ["Ga", 0.8333, 0.1667, 0.1104], ["N", 0.1667, 0.6667, 0.124], ["N", 0.3333, 1.0, 0.124], ["N", 0.1667, 0.1667, 0.124], ["N", 0.3333, 0.5, 0.124], ["N", 0.5, 0.8333, 0.124], ["N", 0.5, 0.3333, 0.124], ["N", 0.6667, 0.6667, 0.124], ["N", 0.8333, 1.0, 0.124], ["N", 0.6667, 0.1667, 0.124], ["N", 0.8333, 0.5, 0.124], ["N", 0.0, 0.8333, 0.124], ["N", 1.0, 0.3333, 0.124], ["Ga", 0.1667, 0.6667, 0.1655], ["Ga", 0.3333, 1.0, 0.1655], ["Ga", 0.1667, 0.1667, 0.1655], ["Ga", 0.3333, 0.5, 0.1655], ["Ga", 0.5, 0.8333, 0.1655], ["Ga", 0.5, 0.3333, 0.1655], ["Ga", 0.6667, 0.6667, 0.1655], ["Ga", 0.8333, 1.0, 0.1655], ["Ga", 0.6667, 0.1667, 0.1655], ["Ga", 0.8333, 0.5, 0.1655], ["Ga", 0.0, 0.8333, 0.1655], ["Ga", 1.0, 0.3333, 0.1655], ["N", 0.0, 0.5, 0.1791], ["N", 0.1667, 0.8333, 0.1791], ["N", 0.0, 0.0, 0.1791], ["N", 0.1667, 0.3333, 0.1791], ["N", 0.3333, 0.6667, 0.1791], ["N", 0.3333, 0.1667, 0.1791], ["N", 0.5, 0.5, 0.1791], ["N", 0.6667, 0.8333, 0.1791], ["N", 0.5, 0.0, 0.1791], ["N", 0.6667, 0.3333, 0.1791], ["N", 0.8333, 0.6667, 0.1791], ["N", 0.8333, 0.1667, 0.1791], ["Ga", 0.0, 0.5, 0.2207], ["Ga", 0.1667, 0.8333, 0.2207], ["Ga", 0.0, 0.0, 0.2207], ["Ga", 0.1667, 0.3333, 0.2207], ["Ga", 0.3333, 0.6667, 0.2207], ["Ga", 0.3333, 0.1667, 0.2207], ["Ga", 0.5, 0.5, 0.2207], ["Ga", 0.6667, 0.8333, 0.2207], ["Ga", 0.5, 0.0, 0.2207], ["Ga", 0.6667, 0.3333, 0.2207], ["Ga", 0.8333, 0.6667, 0.2207], ["Ga", 0.8333, 0.1667, 0.2207], ["N", 0.1667, 0.6667, 0.2343], ["N", 0.3333, 1.0, 0.2343], ["N", 0.1667, 0.1667, 0.2343], ["N", 0.3333, 0.5, 0.2343], ["N", 0.5, 0.8333, 0.2343], ["N", 0.5, 0.3333, 0.2343], ["N", 0.6667, 0.6667, 0.2343], ["N", 0.8333, 1.0, 0.2343], ["N", 0.6667, 0.1667, 0.2343], ["N", 0.8333, 0.5, 0.2343], ["N", 0.0, 0.8333, 0.2343], ["N", 1.0, 0.3333, 0.2343], ["H", 0.3333, 1.0, 0.256], ["H", 0.1667, 0.1667, 0.256], ["H", 0.3333, 0.5, 0.256], ["H", 0.5, 0.8333, 0.256], ["H", 0.6667, 0.6667, 0.256], ["H", 0.6667, 0.1667, 0.256], ["H", 0.8333, 0.5, 0.256], ["H", 0.0, 0.8333, 0.256], ["H", 1.0, 0.3333, 0.256], ["O", 0.0325, 0.8159, 0.7536], ["In", 0.0014, 0.1739, 0.9378], ["Ti", 0.2456, 0.2134, 0.6643], ["O", 0.5058, 0.0914, 0.6884], ["In", 0.9362, 0.9666, 0.8744], ["O", 0.9984, 0.5128, 0.9594], ["O", 0.3257, 0.9858, 0.7328], ["O", 0.0701, 0.5381, 0.7916], ["O", 0.7218, 0.3838, 0.6913], ["O", 0.9873, 0.7546, 0.7013], ["O", 0.1391, 0.085, 0.8596], ["O", 0.1731, 0.2798, 0.9099], ["O", 0.6767, 0.8442, 0.9612], ["In", 0.9207, 0.1331, 0.8159], ["In", 0.5113, 0.5793, 0.8787], ["Ti", 0.6663, 0.879, 0.7707], ["In", 0.6547, 0.4943, 0.6601], ["O", 0.8819, 0.7984, 0.8486], ["In", 0.1574, 0.4125, 0.8805], ["Ti", 0.8813, 0.3642, 0.7123], ["O", 0.1153, 0.794, 0.8248], ["In", 0.6516, 0.4928, 0.9356], ["O", 0.0258, 0.3365, 0.8443], ["O", 0.5095, 0.5022, 0.9633], ["O", 0.278, 0.8102, 0.6869], ["O", 0.8743, 0.9285, 0.6901], ["O", 0.8307, 0.4965, 0.9134], ["In", 0.8324, 0.8348, 0.9356], ["O", 0.8862, 0.5039, 0.7417], ["O", 0.6844, 0.2088, 0.7386], ["In", 0.5951, 0.9574, 0.8583], ["In", 0.263, 0.2585, 0.8282], ["In", 0.3347, 0.9849, 0.6578], ["O", 0.4059, 0.2985, 0.6826], ["O", 0.3241, 0.6628, 0.6367], ["O", 0.8385, 0.6703, 0.96], ["O", 0.1599, 0.3358, 0.9633], ["O", 0.8176, 0.0591, 0.8543], ["O", 0.179, 0.0154, 0.6825], ["In", 0.5313, 0.2568, 0.7136], ["In", 0.1069, 0.3924, 0.771], ["In", 0.683, 0.7894, 0.7122], ["O", 0.3224, 0.4035, 0.8604], ["O", 0.5745, 0.7558, 0.8508], ["O", 0.0286, 0.4805, 0.6903], ["In", 0.0815, 0.596, 0.8336], ["Ti", 0.1569, 0.9402, 0.7217], ["In", 0.5124, 0.5074, 0.7661], ["O", 0.2959, 0.4175, 0.7577], ["O", 0.4686, 0.9823, 0.9602], ["O", 0.8513, 0.2143, 0.9602], ["O", 0.1317, 0.0818, 0.7366], ["Ti", 0.3251, 0.7563, 0.8895], ["O", 0.6431, 0.176, 0.8524], ["O", 0.6001, 0.6179, 0.6853], ["O", 0.831, 0.1692, 0.634], ["In", 0.7022, 0.7141, 0.8232], ["Ti", 0.3187, 0.0031, 0.9436], ["O", 0.3514, 0.6495, 0.9614], ["O", 0.9732, 0.8008, 0.9048], ["In", 0.9697, 0.1143, 0.7184], ["O", 0.5036, 0.5055, 0.6339], ["O", 0.622, 0.9989, 0.7887], ["O", 0.8425, 0.9253, 0.7994], ["O", 0.8024, 0.9667, 0.7435], ["In", 0.3135, 0.2225, 0.8909], ["O", 0.2387, 0.7803, 0.9182], ["In", 0.7896, 0.9865, 0.6565], ["In", 0.0072, 0.8634, 0.7977], ["In", 0.8431, 0.2919, 0.866], ["In", 0.0273, 0.696, 0.9348], ["O", 0.59, 0.8702, 0.6832], ["O", 0.9757, 0.9993, 0.6354], ["O", 0.5115, 0.0216, 0.6344], ["O", 0.831, 0.2015, 0.6878], ["O", 0.3154, 0.0523, 0.9079], ["O", 0.186, 0.3175, 0.6359], ["In", 0.983, 0.8481, 0.6608], ["In", 0.0206, 0.3205, 0.6584], ["O", 0.1474, 0.8196, 0.6367], ["Ti", 0.8911, 0.6712, 0.7338], ["O", 0.64, 0.5273, 0.8514], ["O", 0.341, 0.153, 0.9621], ["O", 0.6906, 0.6648, 0.9068], ["O", 0.7174, 0.6488, 0.7385], ["In", 0.8646, 0.4939, 0.7873], ["O", 0.8283, 0.654, 0.7948], ["O", 0.8356, 0.6645, 0.6387], ["O", 0.9339, 0.3222, 0.907], ["O", 0.9894, 0.0044, 0.9611], ["O", 0.6938, 0.3463, 0.9587], ["O", 0.3704, 0.8794, 0.8573], ["O", 0.3034, 0.1366, 0.6344], ["O", 0.5179, 0.8774, 0.9002], ["In", 0.2615, 0.98, 0.8429], ["O", 0.9842, 0.3032, 0.7345], ["O", 0.5306, 0.8126, 0.7411], ["O", 0.1168, 0.2374, 0.7967], ["O", 0.6735, 0.3153, 0.7948], ["O", 0.1036, 0.2258, 0.6853], ["O", 0.6605, 0.3412, 0.6341], ["O", 0.8757, 0.2495, 0.7867], ["In", 0.4994, 0.6748, 0.6552], ["O", 0.5855, 0.697, 0.7865], ["In", 0.8345, 0.6277, 0.8769], ["In", 0.2767, 0.2118, 0.7677], ["In", 0.4581, 0.906, 0.7119], ["Ti", 0.8583, 0.3666, 0.9394], ["O", 0.8697, 0.488, 0.8483], ["In", 0.5038, 0.828, 0.942], ["Ti", 0.6969, 0.1811, 0.7755], ["O", 0.1697, 0.6035, 0.8711], ["O", 0.3984, 0.193, 0.8512], ["O", 0.4452, 0.3653, 0.8029], ["O", 0.1605, 0.8577, 0.9629], ["O", 0.2104, 0.0558, 0.8016], ["O", 0.4749, 0.3176, 0.7484], ["In", 0.335, 0.4638, 0.9393], ["In", 0.6728, 0.1954, 0.6588], ["O", 0.3532, 0.5955, 0.9032], ["In", 0.5883, 0.3322, 0.8333], ["In", 0.15, 0.6496, 0.6603], ["O", 0.6634, 0.8238, 0.6311], ["O", 0.8689, 0.0083, 0.9109], ["O", 0.0166, 0.4821, 0.6347], ["O", 0.4667, 0.4058, 0.9099]]}, "definitions": "The barrier for holes is the channel's valence edge less the insulator's, and that for electrons is the insulator's conduction edge less the channel's. By our own rule, the glass's valence edge passes over one filled level for every 20 anions, which in oxides usually puts it 0.2 to 0.7 eV under the highest, and with nitrogen can put it further. Its conduction edge passes over up to as many empty levels that are spread over fewer than ten atoms.", "run_times": ["r²SCAN and HSE06 on the channel's crystal (4 atoms): 11 s on 16 vCPUs (Intel Xeon).", "melt, quench and vibrations of the glass with PET-MAD, 6 runs (117 atoms): 2,919 to 3,316 s each on 4 vCPUs (AMD EPYC).", "r²SCAN relaxation of the glass in the DFT code, 6 runs (117 atoms): 172 to 987 s each on 16 vCPUs (AMD EPYC, Intel Xeon).", "levels of the glass in the DFT code, once with HSE06 and twice with dielectric-dependent PBE0, 6 runs (117 atoms): 412 to 1,124 s each on 16 vCPUs (AMD EPYC, Intel Xeon).", "melt and quench of the insulator on the channel with PET-MAD, 10 runs (294 atoms): 787 to 2,354 s each on 16 vCPUs (AMD EPYC, Intel Xeon).", "r²SCAN relaxation of the stack in the DFT code, 10 runs (384 atoms): 371 to 877 s each on 16 vCPUs (AMD EPYC, Intel Xeon)."]}